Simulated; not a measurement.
{"series": "Core levels after adsorption of BCl3 on hydroxylated HfO₂", "what_changes": "its form and face", "about": "These values are gathered from the members' own records, and the series may have further members that aren't given here. A pair of members is compared in the methods that have both. The methods disagree on it if two put it in opposite orders, each by more than any stated margin, and it's otherwise too close to tell if one is within that margin. Signs are counted likewise. A percentage is null where the mean size is within the margin. Agreement between methods doesn't show that they're right.", "quantities": [{"quantity": "B 1s binding energy from the clean face's vacuum level, in eV", "methods_and_checks": ["Plane-wave PAW DFT in VASP 6.6.1, as the difference of total energies with and without a core hole, corrected on a surface for the hole's periodic images. Each functional takes the same structure, which r²SCAN+rVV10 in our DFT code relaxed, mostly from a learned potential's proposal. Each element's binding energies are tied to one measured line, so the functionals' agreement on their size shows little, and it's their changes between members that test them. The runs have a frozen core, and on our test molecules r²SCAN's 2p shifts of Al, Si, P and S were on average 6 to 7% larger than all-electron PySCF's, by up to 0.6 eV, and some metals' were off by as large a share or more. A small shift whose initial- and final-state parts nearly cancel can be off by a larger one. A member with unlike atoms of an element gives the sort that its note names. Unless the quantity names an element, that atom can be of another element from one member to the next, as the one that binds comes first. Outside metals each face has its own zero, its vacuum level, so a change of binding energy between faces includes that of their potentials, and spectra wouldn't show it as it stands. Members can differ in their site and coverage, and their own records have the known errors."], "members": [{"member": "hydroxylated monoclinic HfO₂(-111), with 2.3 terminal OH and 2.3 bridging OH per nm²", "note": "1s of B in BCl3, bonded to 3 Cl, and to O of the surface; its sort is unchecked against measurements", "r²SCAN": 197.87, "HSE06": 197.84, "PBEsol": 197.86}, {"member": "hydroxylated monoclinic HfO₂(001), with 7.6 bridging OH per nm²", "note": "1s of B in BCl3, bonded to 3 Cl, and to O of the surface; its sort is unchecked against measurements", "r²SCAN": 197.98, "HSE06": 197.94, "PBEsol": 197.98}, {"member": "amorphous HfO₂ with 6.7 OH per nm²", "note": "1s of B in BCl3, bonded to 3 Cl, and to O of the surface; its sort is unchecked against measurements", "r²SCAN": 197.41, "HSE06": 197.38, "PBEsol": 197.39}], "agreement": {"margin": 0.1, "all methods": {"on_each_member's_sign": {"agree": 3, "disagree": 0}, "on_each_pair's_order": {"agree": 2, "disagree": 0, "too_close_to_tell": 1}}, "HSE06 against r²SCAN": {"on_each_member's_sign": {"agree": 3, "disagree": 0}, "on_each_pair's_order": {"agree": 2, "disagree": 0, "too_close_to_tell": 1}, "mean_difference": -0.0333, "mean_absolute_difference_as_percent_of_the_mean_size": 0.0, "mean_absolute_difference_in_changes_between_members_as_percent_of_their_mean_size": 1.8}, "PBEsol against r²SCAN": {"on_each_member's_sign": {"agree": 3, "disagree": 0}, "on_each_pair's_order": {"agree": 3, "disagree": 0}, "mean_difference": -0.01, "mean_absolute_difference_as_percent_of_the_mean_size": 0.0, "mean_absolute_difference_in_changes_between_members_as_percent_of_their_mean_size": 3.5}}}, {"quantity": "shift from free BCl3's B bonded to 3 Cl, in eV", "methods_and_checks": ["Plane-wave PAW DFT in VASP 6.6.1, as the difference of total energies with and without a core hole, corrected on a surface for the hole's periodic images. Each functional takes the same structure, which r²SCAN+rVV10 in our DFT code relaxed, mostly from a learned potential's proposal. Each element's binding energies are tied to one measured line, so the functionals' agreement on their size shows little, and it's their changes between members that test them. The runs have a frozen core, and on our test molecules r²SCAN's 2p shifts of Al, Si, P and S were on average 6 to 7% larger than all-electron PySCF's, by up to 0.6 eV, and some metals' were off by as large a share or more. A small shift whose initial- and final-state parts nearly cancel can be off by a larger one. A member with unlike atoms of an element gives the sort that its note names. Unless the quantity names an element, that atom can be of another element from one member to the next, as the one that binds comes first. Outside metals each face has its own zero, its vacuum level, so a change of binding energy between faces includes that of their potentials, and spectra wouldn't show it as it stands. Members can differ in their site and coverage, and their own records have the known errors."], "members": [{"member": "hydroxylated monoclinic HfO₂(-111), with 2.3 terminal OH and 2.3 bridging OH per nm²", "note": "1s of B in BCl3, bonded to 3 Cl, and to O of the surface; counted from free BCl3's B bonded to 3 Cl; its sort is unchecked against measurements", "r²SCAN": -2.11, "HSE06": -2.14, "PBEsol": -2.12}, {"member": "hydroxylated monoclinic HfO₂(001), with 7.6 bridging OH per nm²", "note": "1s of B in BCl3, bonded to 3 Cl, and to O of the surface; counted from free BCl3's B bonded to 3 Cl; its sort is unchecked against measurements", "r²SCAN": -2.0, "HSE06": -2.03, "PBEsol": -2.0}, {"member": "amorphous HfO₂ with 6.7 OH per nm²", "note": "1s of B in BCl3, bonded to 3 Cl, and to O of the surface; counted from free BCl3's B bonded to 3 Cl; its sort is unchecked against measurements", "r²SCAN": -2.57, "HSE06": -2.6, "PBEsol": -2.59}], "agreement": {"margin": 0.1, "all methods": {"on_each_member's_sign": {"agree": 3, "disagree": 0}, "on_each_pair's_order": {"agree": 3, "disagree": 0}}, "HSE06 against r²SCAN": {"on_each_member's_sign": {"agree": 3, "disagree": 0}, "on_each_pair's_order": {"agree": 3, "disagree": 0}, "mean_difference": -0.03, "mean_absolute_difference_as_percent_of_the_mean_size": 1.3, "mean_absolute_difference_in_changes_between_members_as_percent_of_their_mean_size": 0.0}, "PBEsol against r²SCAN": {"on_each_member's_sign": {"agree": 3, "disagree": 0}, "on_each_pair's_order": {"agree": 3, "disagree": 0}, "mean_difference": -0.01, "mean_absolute_difference_as_percent_of_the_mean_size": 0.4, "mean_absolute_difference_in_changes_between_members_as_percent_of_their_mean_size": 3.5}}}, {"quantity": "Cl 2p3/2 binding energy from the clean face's vacuum level, in eV", "methods_and_checks": ["Plane-wave PAW DFT in VASP 6.6.1, as the difference of total energies with and without a core hole, corrected on a surface for the hole's periodic images. Each functional takes the same structure, which r²SCAN+rVV10 in our DFT code relaxed, mostly from a learned potential's proposal. Each element's binding energies are tied to one measured line, so the functionals' agreement on their size shows little, and it's their changes between members that test them. The runs have a frozen core, and on our test molecules r²SCAN's 2p shifts of Al, Si, P and S were on average 6 to 7% larger than all-electron PySCF's, by up to 0.6 eV, and some metals' were off by as large a share or more. A small shift whose initial- and final-state parts nearly cancel can be off by a larger one. A member with unlike atoms of an element gives the sort that its note names. Unless the quantity names an element, that atom can be of another element from one member to the next, as the one that binds comes first. Outside metals each face has its own zero, its vacuum level, so a change of binding energy between faces includes that of their potentials, and spectra wouldn't show it as it stands. Members can differ in their site and coverage, and their own records have the known errors."], "members": [{"member": "hydroxylated monoclinic HfO₂(-111), with 2.3 terminal OH and 2.3 bridging OH per nm²", "note": "2p3/2 of Cl in BCl3, bonded to B, and to Hf of the surface; its sort is unchecked against measurements", "r²SCAN": 204.14, "HSE06": 204.13, "PBEsol": 204.14}, {"member": "hydroxylated monoclinic HfO₂(001), with 7.6 bridging OH per nm²", "note": "2p3/2 of Cl in BCl3, bonded to B, and to Hf of the surface; its sort is unchecked against measurements", "r²SCAN": 204.38, "HSE06": 204.4, "PBEsol": 204.38}, {"member": "amorphous HfO₂ with 6.7 OH per nm²", "note": "2p3/2 of Cl in BCl3, bonded to B, and to Hf of the surface; its sort is unchecked against measurements", "r²SCAN": 203.57, "HSE06": 203.59, "PBEsol": 203.55}], "agreement": {"margin": 0.1, "all methods": {"on_each_member's_sign": {"agree": 3, "disagree": 0}, "on_each_pair's_order": {"agree": 3, "disagree": 0}}, "HSE06 against r²SCAN": {"on_each_member's_sign": {"agree": 3, "disagree": 0}, "on_each_pair's_order": {"agree": 3, "disagree": 0}, "mean_difference": 0.01, "mean_absolute_difference_as_percent_of_the_mean_size": 0.0, "mean_absolute_difference_in_changes_between_members_as_percent_of_their_mean_size": 3.7}, "PBEsol against r²SCAN": {"on_each_member's_sign": {"agree": 3, "disagree": 0}, "on_each_pair's_order": {"agree": 3, "disagree": 0}, "mean_difference": -0.00667, "mean_absolute_difference_as_percent_of_the_mean_size": 0.0, "mean_absolute_difference_in_changes_between_members_as_percent_of_their_mean_size": 2.5}}}, {"quantity": "shift from free BCl3's Cl bonded to B, in eV", "methods_and_checks": ["Plane-wave PAW DFT in VASP 6.6.1, as the difference of total energies with and without a core hole, corrected on a surface for the hole's periodic images. Each functional takes the same structure, which r²SCAN+rVV10 in our DFT code relaxed, mostly from a learned potential's proposal. Each element's binding energies are tied to one measured line, so the functionals' agreement on their size shows little, and it's their changes between members that test them. The runs have a frozen core, and on our test molecules r²SCAN's 2p shifts of Al, Si, P and S were on average 6 to 7% larger than all-electron PySCF's, by up to 0.6 eV, and some metals' were off by as large a share or more. A small shift whose initial- and final-state parts nearly cancel can be off by a larger one. A member with unlike atoms of an element gives the sort that its note names. Unless the quantity names an element, that atom can be of another element from one member to the next, as the one that binds comes first. Outside metals each face has its own zero, its vacuum level, so a change of binding energy between faces includes that of their potentials, and spectra wouldn't show it as it stands. Members can differ in their site and coverage, and their own records have the known errors."], "members": [{"member": "hydroxylated monoclinic HfO₂(-111), with 2.3 terminal OH and 2.3 bridging OH per nm²", "note": "2p3/2 of Cl in BCl3, bonded to B, and to Hf of the surface; counted from free BCl3's Cl bonded to B; its sort is unchecked against measurements", "r²SCAN": -2.74, "HSE06": -2.76, "PBEsol": -2.73}, {"member": "hydroxylated monoclinic HfO₂(001), with 7.6 bridging OH per nm²", "note": "2p3/2 of Cl in BCl3, bonded to B, and to Hf of the surface; counted from free BCl3's Cl bonded to B; its sort is unchecked against measurements", "r²SCAN": -2.5, "HSE06": -2.49, "PBEsol": -2.48}, {"member": "amorphous HfO₂ with 6.7 OH per nm²", "note": "2p3/2 of Cl in BCl3, bonded to B, and to Hf of the surface; counted from free BCl3's Cl bonded to B; its sort is unchecked against measurements", "r²SCAN": -3.31, "HSE06": -3.3, "PBEsol": -3.32}], "agreement": {"margin": 0.1, "all methods": {"on_each_member's_sign": {"agree": 3, "disagree": 0}, "on_each_pair's_order": {"agree": 3, "disagree": 0}}, "HSE06 against r²SCAN": {"on_each_member's_sign": {"agree": 3, "disagree": 0}, "on_each_pair's_order": {"agree": 3, "disagree": 0}, "mean_difference": 0.0, "mean_absolute_difference_as_percent_of_the_mean_size": 0.5, "mean_absolute_difference_in_changes_between_members_as_percent_of_their_mean_size": 3.7}, "PBEsol against r²SCAN": {"on_each_member's_sign": {"agree": 3, "disagree": 0}, "on_each_pair's_order": {"agree": 3, "disagree": 0}, "mean_difference": 0.00667, "mean_absolute_difference_as_percent_of_the_mean_size": 0.5, "mean_absolute_difference_in_changes_between_members_as_percent_of_their_mean_size": 3.7}}}, {"quantity": "shift from the substrate's own line, of a surface atom that the species has changed, in eV", "methods_and_checks": ["Plane-wave PAW DFT in VASP 6.6.1, as the difference of total energies with and without a core hole, corrected on a surface for the hole's periodic images. Each functional takes the same structure, which r²SCAN+rVV10 in our DFT code relaxed, mostly from a learned potential's proposal. Each element's binding energies are tied to one measured line, so the functionals' agreement on their size shows little, and it's their changes between members that test them. The runs have a frozen core, and on our test molecules r²SCAN's 2p shifts of Al, Si, P and S were on average 6 to 7% larger than all-electron PySCF's, by up to 0.6 eV, and some metals' were off by as large a share or more. A small shift whose initial- and final-state parts nearly cancel can be off by a larger one. A member with unlike atoms of an element gives the sort that its note names. Unless the quantity names an element, that atom can be of another element from one member to the next, as the one that binds comes first. Outside metals each face has its own zero, its vacuum level, so a change of binding energy between faces includes that of their potentials, and spectra wouldn't show it as it stands. Members can differ in their site and coverage, and their own records have the known errors."], "members": [{"member": "hydroxylated monoclinic HfO₂(-111), with 2.3 terminal OH and 2.3 bridging OH per nm²", "note": "4f7/2 of surface Hf bonded to 6 O, and to Cl of the species; its sort is unchecked against measurements", "r²SCAN": 0.07, "HSE06": 0.09, "PBEsol": 0.07}, {"member": "hydroxylated monoclinic HfO₂(001), with 7.6 bridging OH per nm²", "note": "4f7/2 of surface Hf bonded to 6 O, and to Cl of the species; its sort is unchecked against measurements", "r²SCAN": 0.44, "HSE06": 0.47, "PBEsol": 0.4}, {"member": "amorphous HfO₂ with 6.7 OH per nm²", "note": "4f7/2 of surface Hf bonded to 6 O, and to Cl of the species; its sort is unchecked against measurements", "r²SCAN": 0.37, "HSE06": 0.39, "PBEsol": 0.34}], "agreement": {"margin": 0.1, "all methods": {"on_each_member's_sign": {"agree": 2, "disagree": 0, "too_close_to_tell": 1}, "on_each_pair's_order": {"agree": 2, "disagree": 0, "too_close_to_tell": 1}}, "HSE06 against r²SCAN": {"on_each_member's_sign": {"agree": 2, "disagree": 0, "too_close_to_tell": 1}, "on_each_pair's_order": {"agree": 2, "disagree": 0, "too_close_to_tell": 1}, "mean_difference": 0.0233, "mean_absolute_difference_as_percent_of_the_mean_size": 8.0, "mean_absolute_difference_in_changes_between_members_as_percent_of_their_mean_size": 2.7}, "PBEsol against r²SCAN": {"on_each_member's_sign": {"agree": 2, "disagree": 0, "too_close_to_tell": 1}, "on_each_pair's_order": {"agree": 2, "disagree": 0, "too_close_to_tell": 1}, "mean_difference": -0.0233, "mean_absolute_difference_as_percent_of_the_mean_size": 8.0, "mean_absolute_difference_in_changes_between_members_as_percent_of_their_mean_size": 10.8}}}]}